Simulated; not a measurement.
{"formula": "MgHgSn2P4", "space_group": "I-4", "property": "self-trapping of a carrier as a small polaron", "of": {"carrier": "electron"}, "method": {"name": "r²SCAN+rVV10 supercell at one k-point, searched from several distortions in PBEsol, with the carrier's self-interaction avoided by taking its energy from an orbital of the distorted, neutral cell and its forces from a run with a twentieth of it", "program": "VASP 6.6.1, with our DFT code for the permittivities", "known_error": "In 34 cases in oxides and halides, of which only three were free holes, it agreed with measurement on whether a carrier traps itself."}, "notes": ["A starting distortion around a single atom was calculated for Sn, and for no other element.", "Only a few of the crystal's bonds and sites were distorted, so a trap elsewhere isn't ruled out.", "The values leave out spin–orbit coupling.", "The remaining notes are on the crystal's structure and ground state.", "Without spin–orbit coupling, a narrow gap in r²SCAN+rVV10 of a compound of Sb, Te, Hg or Tl can be too wide as well as too narrow."], "structure": {"cell": {"a": 5.889, "c": 11.505}, "sites": [["Mg", "2a", 0, 0, 0], ["Hg", "2c", 0, 0.5, 0.25], ["Sn", "2b", 0, 0, 0.5], ["Sn", "2d", 0, 0.5, 0.75], ["P", "8g", 0.2457, 0.2527, 0.6237]], "relaxed_in": "r²SCAN+rVV10", "starting_structure": "a calculated one from the Open Quantum Materials Database"}, "values": {"trapping_energy_eV": 0.0}, "ground_state": {"method": "r²SCAN+rVV10", "program": "our DFT code", "energy_above_hull_meV_per_atom": 43, "magnetic_order": "none"}, "notes_on_the_results": {"notes": ["The supercell has 48 atoms, and its images lie 10.9 Å apart. In that cell, at one mean-value k-point, away from Γ, VASP relaxed three starting distortions with PBEsol, in which none bound the electron, and then the likeliest of them with r²SCAN+rVV10. In r²SCAN+rVV10, at that k-point, the undistorted cell's lowest empty orbital is 56% on P, 29% on Sn and 13% on Hg, counting only what lies within spheres about the atoms, which would miss much of it if it is s-like.", "No self-trapped electron was found. From the likeliest starting structure it spread too far to count as localised in both functionals, even when the forces that it exerts on the atoms were artificially increased. So the trapping energy is given as 0. A large polaron, wider than the cell, isn't ruled out."]}, "run_times": {"this_property": ["Our DFT code, r²SCAN single point, 2 runs (8 atoms): 6 s (4×4×4 k-mesh) and 10 s (200 k-points) on 4 vCPUs (AMD EPYC).", "Our DFT code, r²SCAN single point with band energies, 2 runs (8 atoms, 4×4×4 k-mesh): 6 s (bands at 18 k-points) and 11 s (bands at 62 k-points) on 4 vCPUs (AMD EPYC).", "Our DFT code, r²SCAN DFPT Γ-point phonons, permittivity and Born charges with their ground state (8 atoms, 128 k-points, 9×9×9 k-mesh for the density and further k-points of its own for the field's response): 85 s on 16 vCPUs (Intel Xeon).", "pydefect, finite-size charge corrections, 3 runs: 2 s each on 4 vCPUs (AMD EPYC), summing to 6 s."]}}